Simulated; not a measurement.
{"formula": "SrCuMgF6", "space_group": "P-31c", "property": "relaxed structure and formation energy", "method": {"name": "r²SCAN", "program": "dft", "known_error": "On oxides and halides in our tests, it missed measured formation enthalpies by 0.07 eV per atom and volumes by 1% on average. Its competing phases and elements may have used any of our builds. Put on one zero, their energies agreed within 0.13 meV per atom in nine of ten, but about one magnetic run in fifty ended in another state."}, "notes": ["A learned potential took the relaxation's first steps, and DFT finished it. No distortion of lower symmetry was looked for, except any that an order of spins or orbitals brings, so the crystal may be unstable against one.", "The hull is built from a list of measured and predicted phases of these elements, in the same method. Most of those were relaxed by a learned potential and then loosely by DFT, which in a few left the potential's cell as it was.", "In our tests the cohesive energies of 22 transition metals missed by 0.4 eV per atom on average, and a compound carries its elements' errors in proportion.", "The formation energy is relative to fcc Sr (ferromagnetic in r²SCAN, unlike the real metal; the moments lower that metal by about 8 meV per Sr atom), fcc Cu, hcp Mg and F₂ molecules.", "Our list of phases has no other structure of this formula, so none was compared.", "r²SCAN can choose the wrong magnetic order, or give one to a crystal that really has none."], "caution": "Some of these results are doubtful; see the notes after them.", "structure": {"cell": {"a": 5.253, "c": 10.435}, "sites": [["Sr", "2b", 0, 0, 0], ["Cu", "2c", "1/3", "2/3", 0.25], ["Mg", "2d", "2/3", "1/3", 0.25], ["F", "12i", 0.0055, 0.3685, 0.6442]], "relaxed_in": "r²SCAN", "before_relaxation": {"source": "a calculated one from the Alexandria database", "space_group": "P-31c", "cell": {"a": 5.327, "c": 10.499}, "sites": [["Sr", "2b", 0, 0, 0], ["Cu", "2c", "1/3", "2/3", 0.25], ["Mg", "2d", "2/3", "1/3", 0.25], ["F", "12i", 0.0059, 0.3685, 0.6435]]}}, "values": {"formation_energy_eV_per_atom": -3.266, "energy_above_hull_meV_per_atom": 49, "cohesive_energy_eV_per_atom": 4.67, "band_gap_eV": 1.12, "gap_is_direct": false, "least_direct_gap_eV": 1.16, "density_g_per_cm3": 3.86, "volume_Å3_per_atom": 13.85, "magnetic_order": "ferromagnetic", "kind_of_order_is_decided_in_this_method": false, "net_moment_μB_per_formula_unit": 1.0, "dimensions_of_bonding": 3, "is_polar": false, "nearest_neighbours_Å": {"Mg–F": 1.98, "Cu–F": 2.02, "Sr–F": 2.44}, "neighbours": {"Sr": "6 F at 2.44 Å [SrF₆ octahedron, angles 86 to 94°]", "Cu": "6 F at 2.02 Å [CuF₆ octahedron, angles 81 to 94°]", "Mg": "6 F at 1.98 Å [MgF₆ octahedron, angles 83 to 94°]", "F": "1 Mg at 1.98 Å, 1 Cu at 2.02 Å and 1 Sr at 2.44 Å"}, "shortest_distances_of_other_pairs_Å": {"Cu–Mg": 3.03}, "lowest_mixture_of_other_formulas": [{"formula": "SrCuF4", "space_group": "I4/mcm", "share_of_atoms": 0.667, "formation_energy_eV_per_atom": -3.055, "structure_is_from": "the Materials Project"}, {"formula": "MgF2", "space_group": "P4_2/mnm", "share_of_atoms": 0.333, "formation_energy_eV_per_atom": -3.835, "structure_is_from": "the Materials Project"}], "energy_above_that_mixture_meV_per_atom": 49}, "notes_on_the_results": {"notes": ["The lowest orders that were compared lie within 1 meV per magnetic atom of each other, so in this method the crystal would order only below about 10 K, if at all, unless other pairs of spins couple more strongly.", "Through its 6 F, Sr shares corners with 6 Cu and 6 Mg. Through its 6 F, Cu shares edges with 3 Mg, and corners with 6 Sr. Through its 6 F, Mg shares edges with 3 Cu, and corners with 6 Sr.", "The magnetic order is undecided, since the lowest states are too close to rank with confidence.", "The gap depends on the order: in r²SCAN and on the same k-points, another state, with opposed spins and no net moment, has a gap that is 0.05 eV wider.", "A distortion to a lower symmetry strains the crystal by up to 2.4% and shifts atoms by up to 0.09 Å, which is averaged out in the structure that is given. Before that averaging, Cu has 6 F (2 at 1.90, 2 at 2.07 and 2 at 2.10 Å).", "The band gap is indirect, from Γ to M. Both edges of the gap belong to the minority spin. The least direct gap within one spin lies at M.", "Without a U, the gap in r²SCAN of a compound with moments on an open d shell can be several times too narrow."]}, "run_times": {"relaxation_and_ground_state": ["The learned potential PET-MAD, first guess at the structure, which DFT may not use (18 atoms): 16 s on 4 vCPUs (AMD EPYC).", "r²SCAN single point, 2 runs (18 atoms, spin-polarised): 19 s (75 k-points, light settings) and 23 s (48 k-points) on 4 vCPUs (AMD EPYC).", "r²SCAN single point, 5 runs (spin-polarised): from 15 s (18 atoms, 192 k-points, light settings) to 39 s (18 atoms, 500 k-points) on 16 vCPUs (AMD EPYC), summing to 2.0 min.", "r²SCAN relaxation (18 atoms, 196 k-points, spin-polarised, 5 steps): 55 s on 16 vCPUs (AMD EPYC).", "r²SCAN single point (18 atoms, 150 k-points, light settings): 11 s on 4 vCPUs (AMD EPYC).", "r²SCAN single point, 17 runs (spin-polarised): from 8 s (18 atoms, 75 k-points, light settings) to 56 s (36 atoms, 84 k-points) on 16 vCPUs (AMD EPYC), summing to 6.1 min.", "r²SCAN relaxation, 2 runs (spin-polarised): 43 s (18 atoms, 75 k-points, 11 steps) and 45 s (36 atoms, 40 k-points, 9 steps) on 16 vCPUs (AMD EPYC).", "r²SCAN single point with band energies, 2 runs (18 atoms, 144 k-points, spin-polarised): 15 s (bands at 42 k-points) and 32 s (bands at 98 k-points) on 16 vCPUs (AMD EPYC).", "Together these used 3.1 vCPU-hours."]}}